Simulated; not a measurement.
{"formula": "Hf2TiO6", "space_group": "P4_2/mnm", "property": "effective masses", "method": {"name": "r²SCAN without spin–orbit coupling or phonons, as the bare bands' conductivity masses, averaged over each edge's carriers at 300 K", "program": "The DFT code and BoltzTraP2 26.3.1", "known_error": "We have no test on bands as narrow as its electrons', whose masses depend strongly on the functional, and whose real carriers often hop as small polarons, while in our tests the holes' masses of nine semiconductors were 13% off HSE06's."}, "notes": ["A carrier's mass is the harmonic mean over directions.", "The distance to the next band is the least at one k-point, among the states within 0.1 eV of the edge.", "Coordinates of k are in the reciprocal axes of the conventional cell.", "The remaining notes are on the crystal's structure and ground state.", "In a wide-gap oxide of Ti, V, Nb, Ta, Mo or W, the gap in r²SCAN is typically 0 to 15% below the measured edge of absorption, by our tests."], "caution": "Some of these results are doubtful; see the notes after them.", "structure": {"cell": {"a": 4.756, "c": 9.4}, "sites": [["Hf", "4e", 0, 0, 0.3328], ["Ti", "2a", 0, 0, 0], ["O", "4f", 0.2956, 0.2956, 0], ["O", "8j", 0.3089, 0.3089, 0.3411]], "relaxed_in": "r²SCAN", "starting_structure": "a calculated one from the Alexandria database"}, "values": {"electron_mass_mₑ": 3.5, "electron_masses_by_direction_mₑ": {"in the ab plane": 4.5, "along c": 2.4}, "electron_density_of_states_mass_mₑ": 12, "effective_density_of_conduction_states_at_300_K_per_cm3": 1.1e+21, "conduction_bottom_at": "near k = (0.25, 0.03, 0)", "distance_to_the_next_conduction_band_eV": 0.0, "hole_mass_mₑ": 2.1, "hole_masses_by_direction_mₑ": {"in the ab plane": 2.0, "along c": 2.3}, "hole_density_of_states_mass_mₑ": 2.1, "effective_density_of_valence_states_at_300_K_per_cm3": 7.8e+19, "valence_top_at": "Γ", "distance_to_the_next_valence_band_eV": 0.25}, "ground_state": {"method": "r²SCAN", "program": "dft", "energy_above_hull_meV_per_atom": 50, "magnetic_order": "none"}, "notes_on_the_results": {"notes": ["The conduction band comes within 0.02 eV of its bottom at Γ too.", "HSE06 puts a band edge in another valley, so the masses may differ from these."]}, "run_times": {"this_property": ["r²SCAN single point with band energies, 3 runs (18 atoms, 75 k-points): from 12 s (bands at 1 k-point) to 33 s (bands at 43 k-points) on 4 vCPUs (Intel Xeon), summing to 69 s.", "r²SCAN single point with band energies, 4 runs (18 atoms, 75 k-points): from 14 s (bands at 175 k-points) to 21 s (bands at 320 k-points) on 16 vCPUs (AMD EPYC), summing to 69 s.", "BoltzTraP2, band interpolation and Boltzmann transport (18 atoms, 9 bands, 464 irreducible k-points): 16 s on 4 vCPUs (AMD EPYC).", "Together these used 24 vCPU-minutes."]}}